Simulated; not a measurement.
{"formula": "K3PmDy2S6", "space_group": "C2/m", "property": "band gap", "method": {"name": "HSE06, without phonons or spin–orbit coupling", "program": "our DFT code", "known_error": "In our tests on six semiconductors with 4f electrons in the core, HSE06's gap was narrower than the measured one, mostly an edge of absorption, by 0.35 eV on average and by up to 0.6."}, "notes": ["HSE06's band edges were sought on its k-mesh, at points where the ground state's bands lie at or near their edges, and where its own levels pointed to a narrower gap. So a place that symmetry doesn't fix is usually taken from those bands, and is only rough.", "Real 4f levels can lie within the gap, and absorb light below it.", "Coordinates of k are in the reciprocal axes of the conventional cell.", "The remaining notes are on the crystal's structure and ground state.", "Pm and Dy are calculated as trivalent, with their 4f electrons held in the core, so those moments and levels are left out. Their PAW files are pslibrary's, regenerated with an added f projector that was set by agreement with VASP."], "structure": {"cell": {"a": 7.027, "b": 12.173, "c": 7.641, "beta": 107.87}, "sites": [["K", "2a", 0, 0, 0], ["K", "4g", 0, 0.3345, 0], ["Pm", "2d", 0, 0.5, 0.5], ["Dy", "4h", 0, 0.1668, 0.5], ["S", "4i", 0.2281, 0, 0.7057], ["S", "8j", 0.2389, 0.3298, 0.706]], "relaxed_in": "r²SCAN+rVV10", "starting_structure": "a calculated one from the Alexandria database"}, "values": {"band_gap_eV": 3.18, "gap_type": "indirect", "valence_top_at": "Γ", "conduction_bottom_at": "zone-boundary point k = (0, 1, 0)", "least_direct_gap_eV": 3.58, "least_direct_gap_at": "near k = (0, 0.89, 0)"}, "ground_state": {"method": "r²SCAN+rVV10", "program": "our DFT code", "energy_above_hull_meV_per_atom": 2, "band_gap_eV": 2.59, "magnetic_order_without_4f_moments": "none"}, "run_times": {"this_property": ["Our DFT code, HSE06 single point with band energies (12 atoms, 36 k-points, bands at 4 k-points): 3.9 min on 16 vCPUs (Intel Xeon)."]}}